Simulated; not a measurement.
{"formula": "Ba6Bi2PN", "space_group": "P2_1/c", "property": "refractive index and optical absorption", "method": {"name": "r²SCAN+rVV10 by independent particles, moved to HSE06's gap, without excitons, local fields, phonons or spin–orbit coupling", "program": "dft", "known_error": "In our tests on 54 crystals with direct gaps over 1.2 eV, it missed the refractive index measured below the gap by 3% on average, while Abbe numbers were about a quarter too high, and absorption near the edge was often only half the measured."}, "notes": ["If p, d or f levels of Bi form a band edge, spin–orbit coupling mixes them, which can brighten a weak or forbidden transition, though not one that parity forbids, and can shrink the spread between polarisations.", "The onsets share the error of HSE06's gap. In our tests on 150 semiconductors to which it gave 1 to 4 eV, HSE06 missed the measured gap by 0.3 eV on average, and was up to about 1 eV too narrow in ionic ones."], "caution": "Some of these results are doubtful; see the notes after them.", "structure": {"cell": {"a": 8.05, "b": 8.225, "c": 14.046, "beta": 124.76}, "sites": [["Ba", "4e", 0.1934, 0.0185, 0.2644], ["Ba", "4e", 0.2566, 0.6919, 0.0375], ["Ba", "4e", 0.3485, 0.219, 0.0385], ["Bi", "4e", 0.262, 0.0455, 0.7505], ["P", "2a", 0, 0, 0], ["N", "2d", 0.5, 0, 0.5]], "relaxed_in": "r²SCAN+rVV10", "starting_structure": "a calculated one from the Alexandria database"}, "values": {"refractive_index_at_long_wavelengths": 2.91, "electronic_permittivity": 8.48, "refractive_index_at_589_nm": 3.89, "refractive_index_at_589_nm_by_polarisation": {"perpendicular to the ab plane": 3.79, "along a": 3.87, "along b": 4.0}, "birefringence_at_long_wavelengths": 0.056, "birefringence_at_589_nm": 0.213, "abbe_number": null, "onset_of_direct_absorption_at_1_per_μm_eV": 1.53, "onset_above_band_gap_eV": 0.34, "onset_of_direct_absorption_at_10_per_μm_eV": 2.06, "direct_absorption_at_589_nm_per_μm": 12, "efficiency_of_an_ideal_solar_cell_0.5_μm_thick_by_direct_absorption_percent": 24.6}, "ground_state": {"method": "r²SCAN+rVV10", "program": "dft", "energy_above_hull_meV_per_atom": 60, "magnetic_order": "none"}, "notes_on_the_results": {"notes": ["Every transition is moved up by 0.34 eV, which makes the least direct gap 1.19 eV, as in HSE06. That is also its band gap.", "The transition across r²SCAN+rVV10's least direct gap, at Γ, is weak: its Kane energy 2|p|²/m is 0.03 eV, as a mean over polarisations. That is summed over the 2 transitions within about 0.03 eV of the lowest. The first transition at that point whose mean Kane energy is 1 eV or more lies 0.70 eV higher.", "Direct absorption that is under 1 per μm, but can still matter in a thick piece, begins at the least direct gap of 1.19 eV.", "Some polarisation reaches 1 per μm at 1.46 eV, and at 1.66 eV all of them do, a spread of 0.20 eV. The first polarisation lies along b and the last along a, 90° apart.", "Up to 8 eV, the mean ε₂, smoothed by 0.1 eV, has a peak of 13 at 3.0 eV.", "Light of 589 nm lies above the direct gap, so the index there is the real part of a complex one, which we haven't tested and which can change fast with the wavelength. The mean index rises by 0.0409 from 656 to 486 nm, for an Abbe number of 70.6, which doesn't count, since the crystal absorbs at or near those wavelengths.", "Sunlight (AM1.5G) offers 40.6 mA/cm² above the band gap of 1.19 eV, of which a film 500 nm thick on a mirror, with no reflection at its front, absorbs 30.2. With only the radiative loss of a perfect absorber with that gap, a film's efficiency would be 24.6%.", "Spin–orbit coupling, which is left out, narrows the least direct gap by 0.08 eV, and may move the onsets by as much.", "The remaining notes are on the crystal's structure and ground state.", "Spin–orbit coupling narrows the gap in r²SCAN+rVV10 little, if at all. In our tests on such compounds of Pb, Bi or Po, that gap was typically 20 to 30% narrower than HSE06's, which may itself be too wide."]}, "run_times": {"this_property": ["HSE06 single point with band energies (20 atoms, 18 k-points, bands at 5 k-points): 31 s on 32 vCPUs (AMD EPYC).", "r²SCAN+rVV10 single point with independent-particle optics (20 atoms, 48 k-points, 24-point k-mesh for the optics, 288 bands, k·p interpolation between the k-points): 66 s on 16 vCPUs (AMD EPYC).", "r²SCAN+rVV10 single point with independent-particle optics (20 atoms, 48 k-points, 1 k-point for the optics, 95 empty bands): 45 s on 16 vCPUs (AMD EPYC).", "Together these used 46 vCPU-minutes."]}}